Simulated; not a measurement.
{"formula": "Dy5C2Br9", "space_group": "P2_1/c", "property": "effective masses", "method": {"name": "r²SCAN+rVV10 without spin–orbit coupling or phonons, as the bare bands' conductivity masses, averaged over each edge's carriers at 300 K", "program": "Our DFT code and BoltzTraP2 26.3.1"}, "notes": ["A carrier's mass is the harmonic mean over directions.", "The distance to the next band is the least at one k-point, among the states within 0.1 eV of the edge.", "A density-of-states mass gives the effective density of states at 300 K, and can lie under the conductivity mass where a band isn't parabolic.", "Real 4f levels, which are left out, can lie within the gap, and then take the place of a band edge.", "Values are capped at 50 mₑ. A heavier mass is only rough, and the interpolation's noise can make it far too light.", "Coordinates of k are in the reciprocal axes of the conventional cell.", "The remaining notes are on the crystal's structure and ground state.", "Dy is calculated as trivalent, with its 4f electrons held in the core, so their moment and levels are left out. Its PAW file is pslibrary's, regenerated with an added f projector that was set by agreement with VASP.", "Dy is really divalent in salts such as its diiodide, but is held trivalent here. So this crystal may really lie above a mixture that holds Dy²⁺."], "caution": "Some of these results are doubtful; see the notes after them.", "values": {"electron_mass_mₑ": 6.9, "electron_masses_by_direction_mₑ": {"at 17° from the normal to the ab plane": 2.7, "at 17° from a": 20, "along b": "over 50"}, "electron_density_of_states_mass_mₑ": 6.9, "effective_density_of_conduction_states_at_300_K_per_cm3": 4.5e+20, "conduction_bottom_at": "zone-boundary point k = (0, 0.5, 0.5)", "distance_to_the_next_conduction_band_eV": 0.0, "hole_mass_mₑ": 12, "hole_masses_by_direction_mₑ": {"at 5° from the normal to the ab plane": 6.6, "along b": 18, "at 5° from a": 30}, "hole_density_of_states_mass_mₑ": 7.0, "effective_density_of_valence_states_at_300_K_per_cm3": 4.7e+20, "valence_top_at": "zone-boundary point k = (0.5, 0, 0)", "distance_to_the_next_valence_band_eV": 0.0}, "structure": {"cell": {"a": 9.702, "b": 16.26, "c": 13.202, "beta": 121.04}, "sites": [["Dy", "4e", -0.0005, 0.0557, 0.2628], ["Dy", "4e", 0.0106, 0.6635, 0.7228], ["Dy", "4e", 0.165, 0.0437, 0.037], ["Dy", "4e", 0.2225, 0.6858, 0.5548], ["Dy", "4e", 0.3655, 0.5572, 0.8137], ["C", "4e", 0.072, 0.5303, 0.67], ["C", "4e", 0.1304, 0.5885, 0.6196], ["Br", "4e", 0.0856, 0.1975, 0.1692], ["Br", "4e", 0.0954, 0.0695, 0.6487], ["Br", "4e", 0.1039, 0.6914, 0.1414], ["Br", "4e", 0.2904, 0.1777, 0.9682], ["Br", "4e", 0.3104, 0.6829, 0.9403], ["Br", "4e", 0.3133, 0.5659, 0.4434], ["Br", "4e", 0.3156, 0.0592, 0.4603], ["Br", "4e", 0.4786, 0.0672, 0.2398], ["Br", "4e", 0.4809, 0.1814, 0.7446]], "relaxed_in": "r²SCAN+rVV10", "starting_structure": "a measured one from the Crystallography Open Database"}, "ground_state": {"method": "r²SCAN+rVV10", "program": "our DFT code", "energy_above_hull_meV_per_atom": 0, "magnetic_order_without_4f_moments": "none"}, "notes_on_the_results": {"notes": ["Electrons, whose edge lies at the zone-boundary point k = (0, 0.5, 0.5): 2.71 mₑ at 17° from the normal to the ab plane, 20.3 at 17° from a and 58 along b, with a harmonic mean of 6.89. Their density-of-states mass, with all bands and valleys, is 6.86 mₑ. Two bands meet at the edge, to within 5 meV.", "The interpolation failed our checks on a uniform k-mesh of 32 points, so these masses are from one of 90, with any finer points near the band edges.", "The remaining notes are on the crystal's structure and ground state.", "At its size, the gap in r²SCAN+rVV10 is typically 20 to 40% too narrow, by our tests, and can be under half the real one."], "on_the_method": {"known_error": "We have no test on bands as narrow as its electrons' and holes', whose masses depend strongly on the functional, and whose real carriers often hop as small polarons."}}, "run_times": {"this_property": ["Our DFT code, r²SCAN+rVV10 single point with band energies, 9 runs (64 atoms, 20 k-points): from 44 s (bands at 16 k-points) to 7.4 min (bands at 320 k-points) on 16 vCPUs (AMD EPYC), summing to 37 min.", "BoltzTraP2, band interpolation and Boltzmann transport, 2 runs (64 atoms, 8 bands): 3 s (66 irreducible k-points) and 3 s (313 irreducible k-points) on 4 vCPUs (AMD EPYC).", "Together these used 9.9 vCPU-hours."]}}